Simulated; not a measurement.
{"formula": "Ca6ZrSe8", "space_group": "Fm-3m", "property": "band gap under pressure", "method": {"name": "r²SCAN+rVV10, from cells of slightly less and more volume with the shape and atoms relaxed, at 0 K", "program": "dft", "known_error": "In our tests of r²SCAN on nine mostly stiff crystals without moments, the gap's dE/d ln V was on average 1.0 eV from the measured one and its dE/dP 7 meV per GPa, though a soft crystal's error per GPa can be many times that."}, "notes": ["The remaining notes are on the crystal's structure and ground state.", "The gap in r²SCAN+rVV10 is typically 20 to 30% too narrow, by our tests."], "values": {"gap_slope_with_pressure_meV_per_GPa": -45.2, "gap_slope_with_log_volume_eV": 2.16, "least_direct_gap_slope_with_log_volume_eV": 2.16, "hydrostatic_bulk_modulus_GPa": 47.7}, "structure": {"cell": {"a": 11.72}, "sites": [["Ca", "24d", 0, 0.25, 0.25], ["Zr", "4a", 0, 0, 0], ["Se", "8c", 0.25, 0.25, 0.25], ["Se", "24e", 0.2331, 0, 0]], "relaxed_in": "r²SCAN+rVV10", "starting_structure": "a calculated one, made by putting other elements into a structure from the Materials Project or the Crystallography Open Database and relaxing it with the learned potential PET-OMat"}, "ground_state": {"method": "r²SCAN+rVV10", "program": "dft", "energy_above_hull_meV_per_atom": 12, "band_gap_eV": 1.99, "magnetic_order": "none"}, "notes_on_the_results": {"notes": ["With 2% less and more volume (steps of 0.02 in ln V), and the shape and atoms relaxed, the pressure changes by +0.99 and −0.92 GPa, which is a bulk modulus of 47.7 GPa.", "The r²SCAN+rVV10 gap changes by −45 meV when squeezed and by +41 meV when stretched, so dE/d ln V is 2.16 eV and dE/dP is −45.2 meV per GPa.", "The gap stays direct, so the least direct gap has nearly the same slope."]}, "run_times": {"this_property": ["r²SCAN+rVV10 relaxation in a fixed cell, 3 runs (15 atoms, 5×5×5 k-mesh): from 8 s (1 step) to 14 s (3 steps) on 16 vCPUs (AMD EPYC), summing to 34 s.", "r²SCAN+rVV10 single point with band energies, 3 runs (15 atoms, 3×3×3 k-mesh, bands at 8 k-points): 15 to 16 s each on 4 vCPUs (AMD EPYC), summing to 47 s.", "Together these used 12 vCPU-minutes."]}}